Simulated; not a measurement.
{"formula": "SrCo2Zn3", "space_group": "P6/mmm", "property": "plasma frequency and Fermi velocity", "method": {"name": "r²SCAN", "program": "The DFT code and BoltzTraP2 26.3.1", "known_error": "In our tests on 28 metals, its plasma frequencies missed the measured ones by 13% in the median and were mostly too high, most of all in the magnets Fe and FeSn, at 1.7 and 2.6 times the measured."}, "notes": ["BoltzTraP2 interpolated the bands from 432 irreducible k-points. The sums over the Fermi surface are at 300 K, without spin–orbit coupling, averaged over magnetic domains. The plasma frequency is Drude's, unscreened. All electrons are taken to have one mean free path λ, which isn't calculated. Correlations that make electrons heavier are left out.", "These are the figures of the magnetic order that is given, and can change much with that order.", "The remaining notes are on the crystal's structure and ground state.", "r²SCAN puts the magnetic metals Cr, Fe and Co too low in energy beside many of their compounds, so one that has been made can seem unstable, most of all where that element is among its competing phases.", "r²SCAN can give a metal moments that are too large, or that the real one lacks, and can choose the wrong order."], "caution": "The crystal's structure or ground state is in some doubt; see the notes after the results.", "structure": {"cell": {"a": 5.542, "c": 3.865}, "sites": [["Sr", "1a", 0, 0, 0], ["Co", "2c", "1/3", "2/3", 0], ["Zn", "3g", 0.5, 0, 0.5]], "relaxed_in": "r²SCAN", "starting_structure": "a calculated one from the Alexandria database"}, "values": {"plasma_frequency_eV": 3.18, "rms_fermi_velocity_1e5_m_per_s": 4.45, "resistivity_times_mean_free_path_1e-16_ohm_m2": 25.0, "lowest_plasma_frequency_eV": 1.91, "highest_plasma_frequency_eV": 4.8, "resistivity_times_mean_free_path_along_best_axis_1e-16_ohm_m2": 11.6, "resistivity_times_mean_free_path_along_worst_axis_1e-16_ohm_m2": 59.7}, "ground_state": {"method": "r²SCAN", "program": "dft", "energy_above_hull_meV_per_atom": 166, "magnetic_order": "antiferromagnetic", "kind_of_order_is_decided_in_this_method": false}, "notes_on_the_results": {"notes": ["The plasma frequency is 1.91 eV in the ab plane and 4.80 along c, with a root mean square of 3.18. On their own k-mesh, these sums have 0.33 states per eV and atom at the Fermi level.", "The resistivity times λ is 59.7 × 10⁻¹⁶ Ω m² in the ab plane and 11.6 along c, with a harmonic mean of 25.0.", "The remaining notes are on the crystal's structure and ground state.", "The magnetic order is undecided, since the lowest states are too close to rank with confidence.", "In its magnetic order, a distortion strains the crystal by up to 0.9% and shifts atoms by up to 0.03 Å, which is averaged out in the structure that is given."]}, "run_times": {"this_property": ["r²SCAN single point with band energies, 5 runs (12 atoms, 432 k-points, spin-polarised): from 34 s (bands at 177 k-points) to 91 s (bands at 320 k-points) on 16 vCPUs (Intel Xeon), summing to 5.0 min.", "BoltzTraP2, band interpolation and Boltzmann transport, 3 runs (12 atoms, 14 bands): from 5 s (80 irreducible k-points) to 9 s (432 irreducible k-points) on 4 vCPUs (AMD EPYC), summing to 19 s.", "Together these used 82 vCPU-minutes."]}}